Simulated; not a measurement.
{"material": "amorphous Ga₄₅In₃₆Sn₁₁Zn₈ oxide", "nominal_atomic_percent": {"Ga": 17.89, "In": 14.31, "O": 60.24, "Sn": 4.37, "Zn": 3.18}, "how_its_cells_were_made": "The learned potential PET-MAD-S 1.6 cooled 6 melts of about 99 atoms (starting temperature 3200 to 4000 K) at 69 to 87 K/ps, with its pressure corrected to DFT's, to 45% of their starting temperature, and then to 300 K in a few ps. VASP, in r²SCAN+rVV10 without spin, then relaxed each glass's atoms and volume at 0 K. Springs kept the hot anions from pairing. So fast a quench leaves more disorder than a real glass has, and the composition may really crystallise or unmix.", "cells": 6, "density": {"method": "The volume that VASP's r²SCAN+rVV10 gave after the learned potential's quench.", "known_error": "It was 4% from the measured density (root mean square) in 45 oxide glasses and dense films.", "g_per_cm3": 6.11}, "thermal_conductivity": {"method": "Calculated by the harmonic theory of Allen and Feldman, in r²SCAN+rVV10 without spin, by our plane-wave PAW DFT code. That relaxed each cell's atoms again at its volume, to 0.003 eV/Å, and found its force constants by perturbation theory, at 500 eV and Γ. They were interpolated to 4×4×4 wavevectors, with the long-ranged forces of the Born charges. A mode's diffusivity sums its couplings to the others by the heat flux, and we gave that sum's delta function a Gaussian's standard deviation of 1 to 1.1 meV, which is four spacings of the lower half of the modes. The modes have Bose–Einstein statistics, and the structure is frozen at every temperature. Anharmonicity, the long free paths of sound waves, any electrons' heat and a film's interfaces are left out.", "known_error": "It usually reads low, and it failed its check on films. For about 55 bulk oxide glasses at room temperature, it gave a median 0.8 of the measured value, and 0.65 to 1.1 for eight in ten. About a quarter of those were measured as diffusivities, which we multiplied by our own heat capacities. For 19 oxide and nitride films the median was 0.8 too, but that range was 0.5 to 1.6, and it predicted the changes between one laboratory's films no better than assuming none. In–Zn and In–Ga–Zn oxides read 0.45 to 0.75, and no oxide of Hf or Zr could be checked. Other temperatures are nearly unchecked, and the cold values can be much lower still, as Si₃N₄'s was at 100 K.", "numerical_tests": "In tests on three to fourteen oxide cells each, other k-points, a higher cutoff or HSE06 moved the value at 300 K by under 2%. Twice the atoms moved Al₂O₃'s by 2%, and SiO₂'s by −1 ± 8%. VASP's force constants, with our own sum, agreed within 3% in two cells.", "cautions": ["Some of these results are doubtful; see the notes after them."], "at_300_k_w_per_m_k": 0.8, "its_standard_error_over_the_cells": 0.02, "by_cell_at_300_k_w_per_m_k": {"1": 0.8, "2": 0.83, "3": 0.752, "4": 0.754, "5": 0.831, "6": 0.835}, "thermal_diffusivity_at_300_k_mm2_per_s": 0.314, "by_temperature_w_per_m_k": {"100 K": 0.449, "150 K": 0.591, "200 K": 0.687, "250 K": 0.754, "300 K": 0.8, "400 K": 0.857, "500 K": 0.889, "600 K": 0.907}, "notes_on_the_results": {"cautions": ["In cell 1, some interpolated modes away from Γ are imaginary, and are left out.", "In cell 1, halving or doubling the Gaussian changes the value at 100 K by 10%."]}}, "minimum_thermal_conductivity": {"method": "Cahill and Pohl's formula, for comparison, with the speeds of sound from Voigt's averages of VASP's r²SCAN+rVV10 elastic constants. For those a learned potential proposed how the ions follow a strain.", "known_error": "For about 75 oxides and nitrides, the value at 300 K was a median 1.0 times the measured one, and 0.7 to 1.6 for eight in ten. Such cells' Young's moduli average about a fifth under the measured ones, so the speeds are probably a tenth low.", "longitudinal_and_transverse_speeds_km_per_s": [5.21, 2.68], "at_300_k_w_per_m_k": 0.97, "at_high_temperature_w_per_m_k": 1.1}, "thermodynamics": {"method": "Our harmonic sums over the same r²SCAN+rVV10 modes of our DFT code, at constant volume.", "known_error": "They weren't checked against measurements. They leave out anharmonicity, expansion, the glass transition and the configurational entropy.", "heat_capacity_j_per_g_k": {"100 K": 0.182, "150 K": 0.266, "200 K": 0.332, "250 K": 0.381, "300 K": 0.417, "400 K": 0.463, "500 K": 0.489, "600 K": 0.504}, "vibrational_entropy_at_300_k_j_per_k_and_mole_of_atoms": 20.7, "zero_point_energy_mev_per_atom": 66.0}, "vibrations": {"method": "Our sums over the same harmonic r²SCAN+rVV10 modes and Allen–Feldman diffusivities of our DFT code, with the cells pooled. A participation ratio is 1 where all atoms share a mode's energy equally.", "known_error": "They weren't checked against measurements. In four cells of various glasses, VASP's wavenumbers agreed within about 5 cm⁻¹ (root mean square). So small a cell describes the lowest band poorly, and overstates a localised mode's participation ratio.", "columns": ["per cent of the modes", "their mean diffusivity in mm²/s", "per cent of the conductivity at 300 K", "their mean participation ratio at Γ", "per cent of the infrared intensity at Γ, by the Born charges of every cell"], "by_wavenumber_per_cm": {"0 to 50": [1.6, 0.887, 6.0, 0.14, 0.2], "50 to 100": [8.2, 0.485, 16.3, 0.26, 1.2], "100 to 150": [11.1, 0.419, 18.7, 0.33, 2.3], "150 to 200": [9.9, 0.382, 14.9, 0.39, 4.2], "200 to 250": [9.0, 0.322, 11.0, 0.4, 6.1], "250 to 300": [8.2, 0.245, 7.2, 0.4, 5.7], "300 to 350": [6.7, 0.205, 4.7, 0.33, 8.0], "350 to 400": [5.3, 0.192, 3.3, 0.26, 8.5], "400 to 450": [5.1, 0.214, 3.2, 0.23, 14.6], "450 to 500": [5.8, 0.237, 3.8, 0.24, 12.8], "500 to 550": [6.2, 0.226, 3.5, 0.24, 11.9], "550 to 600": [5.8, 0.219, 2.9, 0.24, 8.3], "600 to 650": [5.6, 0.184, 2.1, 0.21, 6.1], "650 to 700": [5.0, 0.16, 1.5, 0.16, 5.1], "700 to 750": [3.7, 0.114, 0.7, 0.11, 2.9], "750 to 800": [2.3, 0.061, 0.2, 0.06, 1.8], "800 to 850": [0.5, 0.009, 0.0, 0.02, 0.4], "850 to 900": [0.1, 0.001, 0.0, 0.02, 0.0]}}, "dielectric_response": {"method": "Perturbation theory in r²SCAN+rVV10 by our DFT code, on a shifted 2×2×2 mesh, with the ions' part from the harmonic modes at Γ. One soft mode can dominate that part in a cell, so these are medians over every cell.", "known_error": "These weren't themselves checked against measurements. In 356 oxide cells both constants were a median 2% above those of a method in VASP, whose static constant erred by about 25% against measured oxides. That one was 1.6 to 1.8 times too high for five of nine films with much La or Zr, and only 0.4 to 0.6 of the four highest measured constants, those of Nb₂O₅, SrTa₂O₆, LaLuO₃ and a bismuth borate.", "electronic_dielectric_constant": 4.07, "static_dielectric_constant": 14.3, "mean_born_charges_e": {"Ga": 2.96, "In": 3.27, "O": -2.06, "Sn": 3.95, "Zn": 2.17}}, "run_times": ["r²SCAN+rVV10 relaxation, perturbation theory with a field and Allen–Feldman sums in our DFT code, 6 runs (98 to 101 atoms): 565 to 675 s each on 16 vCPUs (AMD EPYC)."]}